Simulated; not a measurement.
{"formula": "Sr2Pt3Al9", "space_group": "Cmcm", "property": "electric field gradients and quadrupole couplings", "method": {"name": "r²SCAN", "program": "dft", "known_error": "These runs use's own PAW data, which differ from the ground state's."}, "notes": ["The gradients are for atoms at rest. Vzz is the tensor's principal value of largest size. A coupling is the size of eQVzz/h, for the isotope's tabulated quadrupole moment Q (Stone, IAEA, INDC(NDS)-0833, 2021). A site's number counts its element's sites in the structure's order.", "Spin–orbit coupling is left out, which can move the gradients at and beside Pt. In our tests it moved some heavy elements' by next to nothing, and Bi's in Bi₂Se₃ by over half."], "caution": "Some of these results are doubtful; see the notes after them.", "values": {"sites": {"Sr": {"Vzz_1e21_V_per_m2": -0.38, "asymmetry": 0.34, "isotope": "87Sr", "quadrupole_coupling_size_MHz": 2.8, "highest_NQR_line_MHz": 0.463}, "Pt1": {"Vzz_1e21_V_per_m2": 6.98, "asymmetry": 0.17, "Vzz_axis": "at 18° to its shortest bond (to Al)"}, "Pt2": {"Vzz_1e21_V_per_m2": 3.33, "asymmetry": 0.34, "Vzz_axis": "at 21° to its shortest bond (to Al)"}, "Al1": {"Vzz_1e21_V_per_m2": 1.41, "asymmetry": 0.35, "isotope": "27Al", "quadrupole_coupling_size_MHz": 4.99, "highest_NQR_line_MHz": 1.46}, "Al2": {"Vzz_1e21_V_per_m2": 3.64, "asymmetry": 0.04, "isotope": "27Al", "quadrupole_coupling_size_MHz": 12.9, "highest_NQR_line_MHz": 3.87}, "Al3": {"Vzz_1e21_V_per_m2": 1.51, "asymmetry": 0.27, "isotope": "27Al", "quadrupole_coupling_size_MHz": 5.36, "highest_NQR_line_MHz": 1.59}, "Al4": {"Vzz_1e21_V_per_m2": 2.24, "asymmetry": 0.13, "isotope": "27Al", "quadrupole_coupling_size_MHz": 7.94, "highest_NQR_line_MHz": 2.37}}}, "structure": {"cell": {"a": 13.245, "b": 7.725, "c": 9.669}, "sites": [["Sr", "8g", 0.163, 0.1669, 0.25], ["Pt", "4a", 0, 0, 0], ["Pt", "8e", 0.3297, 0, 0], ["Al", "4c", 0, 0.8654, 0.25], ["Al", "8f", 0, 0.3353, 0.0491], ["Al", "8g", 0.1006, 0.5588, 0.25], ["Al", "16h", 0.1655, 0.1693, 0.5729]], "relaxed_in": "r²SCAN", "starting_structure": "a guess, made by putting other elements into another crystal's structure, and relaxing or resizing it with learned potentials"}, "ground_state": {"method": "r²SCAN", "program": "dft", "energy_above_hull_meV_per_atom": 9, "magnetic_order": "none"}, "notes_on_the_results": {"notes": ["At Pt2, a coarser mesh of k-points changes the gradient by 8%.", "By Löwdin's projections in the DFT code, Pt1's d orbitals hold 8.94 electrons, and dxy + dx²−y² − (dxz + dyz)/2 − dz² is +0.07, with z along the axis of Vzz; Pt2's d orbitals hold 8.95 electrons, and dxy + dx²−y² − (dxz + dyz)/2 − dz² is 0.00, with z along the axis of Vzz. These counts move charge from anions to cations, so they compare only between sites with like neighbours, and to about 0.03 electron. A positive imbalance makes Vzz more positive, but uneven p orbitals, which aren't counted, often outweigh it.", "The gradient at Pt1 and Pt2 is what is left of large parts that cancel.", "At Sr, Al1, Al2, Al3 and Al4, a coarser mesh of k-points may change the gradient by up to a quarter, or by 0.04 × 10²¹ V/m² where it is small.", "We haven't compared a gradient at Pt1 and Pt2 with measurement, so the known error doesn't cover it."]}, "run_times": {"this_property": ["r²SCAN single point with electric field gradients (28 atoms, 240 k-points): 58 s on 4 vCPUs (Intel Xeon).", "r²SCAN single point with electric field gradients on a coarser k-mesh as a check (28 atoms, 128 k-points): 58 s on 4 vCPUs (Intel Xeon).", "r²SCAN single point (28 atoms, 180 k-points): 27 s on 16 vCPUs (Intel Xeon).", "Together these used 15 vCPU-minutes."]}}